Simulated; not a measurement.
{"material": "Os(0001) on CdF₂(110) (fluorite structure)", "family": "metal films on oxides and halides", "design": {"metal": "Os(0001)", "substrate": "CdF2(110)"}, "interface": "Os(0001) on CdF₂(110) (fluorite structure)", "metal_structure": "hcp", "model": "A clean film on a clean face, at 0 K. It is strained to a common cell with at least six of its atoms to a layer, and never to a smaller one or a multiple of that, even where the two lattices match, so it usually meets the face at many different sites. The work of adhesion is the work to part them, or twice the metal's surface energy if that is less. The contact angle follows from it by the Young–Dupré equation.", "method": "r²SCAN+rVV10 with PAW at 450 eV, in the DFT code. The learned potential PET-MAD searched for the face's reconstruction and the film's placing, and DFT relaxed the lowest that it found, with the ceramic's lower half held and the film's outer layers rigid. There is no dipole correction. Each material's crystal and surface energy, and an insulator's band edges, were calculated once beforehand, and aren't among this design's timed runs.", "check_against_measurements": {"summary": "The work of adhesion was compared with published wetting, mostly read at second hand (Harding 1970, Ogino 1973, Li 1992, Gladkikh 2015, and others). Nearly all is of liquid drops, whose works were divided by 0.78, the median ratio of the liquids' measured tensions to the calculated surface energies. On 46 pairs, changes were 0.73 J/m² off, against 0.84 for predicting none, but changes of substrate alone were no better than predicting none, and Fe, Co and Ni on silica came out about 1 J/m² too low. So the least change is supported only for a change of metal. A single contact angle, fitted to all pairs, does better, at 0.60. Pairs that reacted in the laboratory were left out, though some are allowed here, such as Ti on MgO. The angle was not scored, and the height and the barrier are unchecked. Three pairs that were found later, on Y₂O₃ and BaTiO₃, were missed by 0.4 to 0.6 J/m², and leave those figures nearly as they are. Only 16 of the listed crystals were compared, so the rest are unchecked, as are films of Sb, Bi and compounds.", "properties": {"work of adhesion": {"bar": "missed, with an error in a change of 0.73 J/m² where at most 0.45 was allowed, and 73% of signs right where 80% were needed", "least_change_taken_as_resolved": "0.8 J/m²"}}, "failed": {"a work of adhesion's change between two substrates": "an error in a change of 0.68 J/m², against a bar of 0.45 and 0.60 for predicting no change"}}, "warnings": ["A barrier below about 1 eV may be no barrier at all, since r²SCAN's Fermi level stops near its own conduction edge, which lies up to 0.8 eV below HSE06's."], "work_of_adhesion_J_per_m2": 1.26, "work_to_part_J_per_m2": 1.26, "work_to_part_before_sides_relax_J_per_m2": 1.84, "work_to_part_by_PET_MAD_J_per_m2": 0.93, "given_back_as_sides_relax_J_per_m2": {"film": 0.04, "ceramic": 0.54}, "contact_angle_degrees": 131, "metal_surface_energy_J_per_m2": 3.64, "ceramic_surface_energy_mean_of_both_faces_J_per_m2": 0.84, "first_layer_above_highest_ceramic_atom_angstrom": 2.15, "first_layer_to_nearest_ceramic_atom": {"Os–F": {"least_angstrom": 2.11, "mean_angstrom": 2.83, "film_atoms": 16, "film_atoms_near_the_least": 6, "near_means_within_angstrom": 0.35}, "Os–Cd": {"least_angstrom": 2.67, "mean_angstrom": 3.19, "film_atoms": 16, "film_atoms_near_the_least": 6, "near_means_within_angstrom": 0.35}}, "in_the_top_angstrom_of_a_cell_of_the_bare_face": "2 F and 1 Cd", "area_angstrom2": 101.7, "film_principal_strains": [0.0026, -0.0176], "angle_as_laid_between_film_shortest_in_plane_bond_and_face_shortest_repeat_degrees": 29.5, "k_mesh": [5, 2, 1], "electron_barrier_with_HSE06_edges_eV": 0.82, "ceramic_HSE06_gap_on_its_mesh_eV": 5.28, "barrier_range_over_the_middle_atoms_eV": 0.57, "barrier_definition": "The bulk's HSE06 conduction edge, lined up on the electrostatic potential at the slab's middle atoms, less the slab's r²SCAN+rVV10 Fermi level. The range is the span of those atoms' line-ups. That span is between single sites of a thin, relaxed slab, and isn't the mean's error. In 173 test designs the innermost atoms alone moved the mean by at most about 0.25 eV.", "bulk_HSE06_and_r2SCAN_edges_seconds_on_16_CPUs": 9, "crystals": ["CdF₂ is indexed in Fm-3m, with a = 5.364 Å, as DFT relaxed it. It started from the Crystallography Open Database's entry 9009006, which PET-MAD relaxed first."], "structure_relaxed_by_PET_MAD": {"cell_angstrom": [[0.0, 5.364, 0.0], [-18.966, 0.0, 0.0], [0.0, 0.0, 27.71]], "elements": ["F", "F", "F", "F", "F", "F", "F", "F", "F", "F", "Cd", "Cd", "Cd", "Cd", "Cd", "F", "F", "F", "F", "F", "F", "F", "F", "F", "F", "Cd", "Cd", "Cd", "Cd", "Cd", "F", "F", "F", "F", "F", "F", "F", "F", "F", "F", "Cd", "Cd", "Cd", "Cd", "Cd", "F", "F", "F", "F", "F", "F", "F", "F", "F", "F", "Cd", "Cd", "Cd", "Cd", "Cd", "F", "F", "F", "F", "F", "F", "F", "F", "F", "F", "Cd", "Cd", "Cd", "Cd", "Cd", "Os", "Os", "Os", "Os", "Os", "Os", "Os", "Os", "Os", "Os", "Os", "Os", "Os", "Os", "Os", "Os", "Os", "Os", "Os", "Os", "Os", "Os", "Os", "Os", "Os", "Os", "Os", "Os", "Os", "Os", "Os", "Os", "Os", "Os", "Os", "Os", "Os", "Os", "Os", "Os", "Os", "Os", "Os", "Os", "Os", "Os", "Os", "Os", "Os", "Os", "Os", "Os", "Os", "Os", "Os", "Os", "Os", "Os", "Os", "Os", "Os", "Os", "Os", "Os"], "positions_angstrom": [[-13.277, 4.088, 5.5], [-9.483, 4.088, 5.5], [-5.69, 4.088, 5.5], [-1.897, 4.088, 5.5], [-17.07, 4.088, 5.5], [-13.277, 1.272, 5.5], [-9.484, 1.272, 5.5], [-5.691, 1.272, 5.5], [-1.898, 1.272, 5.5], [-17.07, 1.272, 5.5], [-15.174, 5.362, 5.67], [-11.38, 5.362, 5.67], [-7.587, 5.362, 5.67], [-3.794, 5.362, 5.67], [-0.001, 5.362, 5.67], [-15.173, 1.361, 7.457], [-11.38, 1.361, 7.457], [-7.587, 1.361, 7.457], [-3.794, 1.361, 7.457], [-0.0, 1.361, 7.457], [-15.173, 4.0, 7.458], [-11.38, 4.0, 7.458], [-7.587, 4.0, 7.458], [-3.794, 4.0, 7.458], [-0.0, 4.0, 7.458], [-13.277, 2.681, 7.365], [-9.483, 2.681, 7.365], [-5.69, 2.681, 7.365], [-1.897, 2.681, 7.365], [-17.07, 2.681, 7.365], [-13.276, 4.023, 9.329], [-9.483, 4.023, 9.329], [-5.69, 4.023, 9.329], [-1.897, 4.023, 9.329], [-17.07, 4.023, 9.329], [-13.276, 1.341, 9.329], [-9.483, 1.341, 9.329], [-5.69, 1.341, 9.329], [-1.897, 1.341, 9.329], [-17.07, 1.341, 9.329], [-15.173, 0.0, 9.329], [-11.38, 0.0, 9.329], [-7.586, 0.0, 9.329], [-3.793, 0.0, 9.329], [0.0, 0.0, 9.329], [-15.087, 1.264, 11.286], [-11.596, 1.146, 11.32], [-7.445, 1.334, 11.226], [-3.826, 1.488, 11.427], [-0.057, 1.411, 11.218], [-15.118, 3.957, 11.233], [-11.324, 3.818, 11.458], [-7.686, 4.025, 11.221], [-3.635, 4.164, 11.318], [-0.094, 4.094, 11.266], [-13.283, 2.629, 11.193], [-9.426, 2.594, 11.193], [-5.718, 2.765, 11.202], [-1.893, 2.729, 11.188], [-17.07, 2.681, 11.167], [-13.519, 3.49, 13.49], [-8.865, 3.441, 13.561], [-5.684, 4.269, 12.894], [-1.785, 4.404, 13.511], [-17.173, 3.99, 13.028], [-13.379, 0.844, 13.522], [-9.488, 0.96, 12.733], [-6.137, 1.746, 13.544], [-1.64, 1.76, 13.478], [-17.009, 1.373, 13.03], [-15.312, 5.222, 13.062], [-11.345, 5.218, 13.172], [-7.582, 5.35, 13.101], [-3.824, 5.482, 13.158], [0.097, 5.502, 13.042], [-22.964, 5.953, 15.804], [-22.978, 3.274, 15.783], [-20.6, 4.571, 15.704], [-18.184, 5.965, 15.78], [-20.59, 1.904, 15.68], [-18.179, 3.275, 15.769], [-15.884, 4.602, 15.788], [-13.466, 6.007, 15.707], [-15.89, 1.926, 15.776], [-13.484, 3.309, 15.672], [-11.093, 4.611, 15.792], [-8.784, 5.965, 15.759], [-11.096, 1.928, 15.77], [-8.768, 3.29, 15.693], [-25.287, 4.591, 15.75], [-25.295, 1.912, 15.686], [-23.767, 4.61, 17.886], [-23.782, 1.941, 17.869], [-21.384, 3.257, 17.826], [-19.033, 4.612, 17.838], [-21.37, 5.947, 17.834], [-19.037, 1.937, 17.841], [-16.656, 3.264, 17.891], [-14.268, 4.623, 17.819], [-16.647, 5.953, 17.891], [-14.277, 1.947, 17.816], [-11.932, 3.266, 17.856], [-9.523, 4.612, 17.863], [-11.923, 5.96, 17.853], [-9.536, 1.946, 17.854], [-26.138, 3.262, 17.81], [-26.133, 5.953, 17.818], [-22.972, 5.954, 20.054], [-22.972, 3.272, 20.054], [-20.601, 4.613, 20.054], [-18.23, 5.954, 20.054], [-20.601, 1.93, 20.054], [-18.23, 3.272, 20.054], [-15.86, 4.613, 20.054], [-13.489, 5.954, 20.054], [-15.86, 1.93, 20.054], [-13.489, 3.272, 20.054], [-11.118, 4.613, 20.054], [-8.747, 5.954, 20.054], [-11.118, 1.93, 20.054], [-8.747, 3.272, 20.054], [-25.343, 4.613, 20.054], [-25.343, 1.93, 20.054], [-23.762, 4.613, 22.21], [-23.762, 1.93, 22.21], [-21.391, 3.272, 22.21], [-19.021, 4.613, 22.21], [-21.391, 5.954, 22.21], [-19.021, 1.93, 22.21], [-16.65, 3.272, 22.21], [-14.279, 4.613, 22.21], [-16.65, 5.954, 22.21], [-14.279, 1.93, 22.21], [-11.908, 3.272, 22.21], [-9.538, 4.613, 22.21], [-11.908, 5.954, 22.21], [-9.538, 1.93, 22.21], [-26.133, 3.272, 22.21], [-26.133, 5.954, 22.21]]}, "structure_relaxed_by_DFT": {"cell_angstrom": [[0.0, 5.364, 0.0], [-18.966, 0.0, 0.0], [0.0, 0.0, 27.71]], "elements": ["F", "F", "F", "F", "F", "F", "F", "F", "F", "F", "Cd", "Cd", "Cd", "Cd", "Cd", "F", "F", "F", "F", "F", "F", "F", "F", "F", "F", "Cd", "Cd", "Cd", "Cd", "Cd", "F", "F", "F", "F", "F", "F", "F", "F", "F", "F", "Cd", "Cd", "Cd", "Cd", "Cd", "F", "F", "F", "F", "F", "F", "F", "F", "F", "F", "Cd", "Cd", "Cd", "Cd", "Cd", "F", "F", "F", "F", "F", "F", "F", "F", "F", "F", "Cd", "Cd", "Cd", "Cd", "Cd", "Os", "Os", "Os", "Os", "Os", "Os", "Os", "Os", "Os", "Os", "Os", "Os", "Os", "Os", "Os", "Os", "Os", "Os", "Os", "Os", "Os", "Os", "Os", "Os", "Os", "Os", "Os", "Os", "Os", "Os", "Os", "Os", "Os", "Os", "Os", "Os", "Os", "Os", "Os", "Os", "Os", "Os", "Os", "Os", "Os", "Os", "Os", "Os", "Os", "Os", "Os", "Os", "Os", "Os", "Os", "Os", "Os", "Os", "Os", "Os", "Os", "Os", "Os", "Os"], "positions_angstrom": [[-13.277, 4.088, 5.5], [-9.483, 4.088, 5.5], [-5.69, 4.088, 5.5], [-1.897, 4.088, 5.5], [-17.07, 4.088, 5.5], [-13.277, 1.272, 5.5], [-9.484, 1.272, 5.5], [-5.691, 1.272, 5.5], [-1.898, 1.272, 5.5], [-17.07, 1.272, 5.5], [-15.174, 5.362, 5.67], [-11.38, 5.362, 5.67], [-7.587, 5.362, 5.67], [-3.794, 5.362, 5.67], [-0.001, 5.362, 5.67], [-15.173, 1.361, 7.457], [-11.38, 1.361, 7.457], [-7.587, 1.361, 7.457], [-3.794, 1.361, 7.457], [-0.0, 1.361, 7.457], [-15.173, 4.0, 7.458], [-11.38, 4.0, 7.458], [-7.587, 4.0, 7.458], [-3.794, 4.0, 7.458], [-0.0, 4.0, 7.458], [-13.277, 2.681, 7.365], [-9.483, 2.681, 7.365], [-5.69, 2.681, 7.365], [-1.897, 2.681, 7.365], [-17.07, 2.681, 7.365], [-13.276, 4.023, 9.329], [-9.483, 4.023, 9.329], [-5.69, 4.023, 9.329], [-1.897, 4.023, 9.329], [-17.07, 4.023, 9.329], [-13.276, 1.341, 9.329], [-9.483, 1.341, 9.329], [-5.69, 1.341, 9.329], [-1.897, 1.341, 9.329], [-17.07, 1.341, 9.329], [-15.173, 0.0, 9.329], [-11.38, 0.0, 9.329], [-7.586, 0.0, 9.329], [-3.793, 0.0, 9.329], [0.0, 0.0, 9.329], [-15.092, 1.25, 11.24], [-11.691, 1.114, 11.291], [-7.392, 1.327, 11.206], [-3.823, 1.478, 11.339], [-0.057, 1.402, 11.191], [-15.124, 3.954, 11.205], [-11.327, 3.792, 11.368], [-7.704, 4.021, 11.196], [-3.597, 4.154, 11.268], [-0.09, 4.1, 11.223], [-13.301, 2.619, 11.256], [-9.4, 2.588, 11.244], [-5.718, 2.768, 11.246], [-1.88, 2.736, 11.26], [-17.072, 2.676, 11.179], [-13.484, 3.502, 13.436], [-8.88, 3.232, 13.509], [-5.661, 4.433, 12.697], [-1.787, 4.349, 13.437], [-17.2, 3.957, 12.989], [-13.388, 0.882, 13.482], [-9.505, 0.688, 12.378], [-6.198, 1.914, 13.531], [-1.705, 1.741, 13.4], [-16.984, 1.373, 12.976], [-15.327, 5.209, 13.06], [-11.379, 5.18, 13.124], [-7.605, 5.332, 13.15], [-3.771, 5.503, 13.111], [0.11, 5.498, 13.046], [-22.978, 5.946, 15.737], [-22.988, 3.282, 15.714], [-20.606, 4.585, 15.649], [-18.215, 5.958, 15.72], [-20.604, 1.905, 15.633], [-18.198, 3.282, 15.692], [-15.884, 4.616, 15.726], [-13.481, 5.991, 15.658], [-15.902, 1.919, 15.703], [-13.486, 3.305, 15.633], [-11.106, 4.618, 15.727], [-8.75, 5.941, 15.698], [-11.106, 1.916, 15.702], [-8.776, 3.27, 15.631], [-25.337, 4.628, 15.692], [-25.31, 1.928, 15.635], [-23.768, 4.615, 17.809], [-23.778, 1.935, 17.791], [-21.397, 3.263, 17.756], [-19.03, 4.617, 17.771], [-21.386, 5.954, 17.758], [-19.036, 1.936, 17.776], [-16.663, 3.27, 17.802], [-14.278, 4.616, 17.752], [-16.653, 5.95, 17.805], [-14.286, 1.944, 17.75], [-11.926, 3.267, 17.786], [-9.537, 4.614, 17.781], [-11.918, 5.955, 17.78], [-9.548, 1.938, 17.781], [-26.145, 3.267, 17.753], [-26.136, 5.955, 17.76], [-22.971, 5.955, 19.94], [-22.971, 3.273, 19.94], [-20.6, 4.614, 19.94], [-18.229, 5.955, 19.94], [-20.6, 1.932, 19.94], [-18.229, 3.273, 19.94], [-15.858, 4.614, 19.94], [-13.488, 5.955, 19.94], [-15.858, 1.932, 19.94], [-13.488, 3.273, 19.94], [-11.117, 4.614, 19.94], [-8.746, 5.955, 19.94], [-11.117, 1.932, 19.94], [-8.746, 3.273, 19.94], [-25.341, 4.614, 19.94], [-25.341, 1.932, 19.94], [-23.761, 4.614, 22.095], [-23.761, 1.932, 22.095], [-21.39, 3.273, 22.095], [-19.019, 4.614, 22.095], [-21.39, 5.955, 22.095], [-19.019, 1.932, 22.095], [-16.649, 3.273, 22.095], [-14.278, 4.614, 22.095], [-16.649, 5.955, 22.095], [-14.278, 1.932, 22.095], [-11.907, 3.273, 22.095], [-9.536, 4.614, 22.095], [-11.907, 5.955, 22.095], [-9.536, 1.932, 22.095], [-26.132, 3.273, 22.095], [-26.132, 5.955, 22.095]]}, "notes_on_the_results": {"warnings": ["The ceramic's top, from which the height is taken, is at its highest F, and 0.37 Å above the bare face's. Of the atoms in its outer 1 Å, 6 of 10 F have risen by 0.24 to 0.38 Å, 3 of 5 Cd have risen by 0.13 to 0.16 Å and 4 of 10 F have sunk by 0.17 to 0.78 Å. The rest have kept their heights within 0.1 Å."]}, "run_times": ["search of a film's placings with PET-MAD (139 atoms): 169 s on 16 vCPUs (AMD EPYC).", "r²SCAN+rVV10 relaxation of a slab, 5 runs (64 to 139 atoms): 43 to 989 s each on 16 vCPUs (AMD EPYC).", "r²SCAN+rVV10 levels of a slab (139 atoms): 152 s on 16 vCPUs (AMD EPYC)."]}